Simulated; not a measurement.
{"formula": "NiPtIrO6", "space_group": "P-31c", "property": "Mössbauer parameters", "of": {"nucleus": "193Ir"}, "method": {"name": "r²SCAN", "program": "dft", "known_error": "These runs use the DFT code's usual PAW data, as the ground state did."}, "notes": ["The hyperfine field rests on the calculated magnetic order, leaves out its orbital and dipolar parts, which can be as large, and isn't given as a value. It has hardly been tested at this nucleus, and may be several times off.", "Spin–orbit coupling is left out, which can move the gradients at and beside Pt and Ir. In our tests it moved some heavy elements' by next to nothing, and Bi's in Bi₂Se₃ by over half.", "The gradients are those of the magnetic state, whose order, uneven filling of the orbitals or slight distortion can give a site a gradient or an asymmetry that the structure's symmetry forbids.", "The gradient at Ir depends on how its open d shell is filled, which spin–orbit coupling, left out here, can change. In our tests on four salts of Fe with nearly degenerate d orbitals, the splittings were mostly 1.6 to 3 times too large.", "The remaining notes are on the crystal's structure and ground state.", "The magnetic orders were compared without spin–orbit coupling, which is strong on Ir, and can change which is lowest.", "r²SCAN+U can choose the wrong magnetic order, or give one to a crystal that really has none."], "caution": "The crystal's structure or ground state is in some doubt; see the notes after the results.", "values": {"sites": {"Ir": {"isomer_shift_mm_per_s": 0.43, "quadrupole_splitting_mm_per_s": 1.2, "Vzz_1e21_V_per_m2": 7.75, "asymmetry": 0, "Vzz_axis": "along c", "contact_hyperfine_field_T": null}}}, "structure": {"cell": {"a": 5.092, "c": 8.625}, "sites": [["Ni", "2b", 0, 0, 0], ["Pt", "2c", "1/3", "2/3", 0.25], ["Ir", "2d", "2/3", "1/3", 0.25], ["O", "12i", 0.008, 0.3525, 0.6277]], "relaxed_in": "r²SCAN+U (U = 2.4 eV on Ni)", "starting_structure": "a calculated one from the Alexandria database"}, "ground_state": {"method": "r²SCAN+U", "program": "dft", "energy_above_hull_meV_per_atom": 91, "magnetic_order": "ferrimagnetic", "kind_of_order_is_decided_in_this_method": false}, "notes_on_the_results": {"notes": ["The parameters are for atoms at rest. Velocities are for the γ ray of 73 keV. They are calculated without the U, on the structure and in the magnetic order that r²SCAN+U gave. The splitting has the sign of eQVzz, for the ground level's tabulated quadrupole moment Q of +751 mb (Stone, IAEA, INDC(NDS)-0833, 2021).", "At Ir the calculation gives a contact hyperfine field of −74.5 T, counted as positive along the crystal's net spin moment.", "By Löwdin's projections in the DFT code, Ir's d orbitals hold 6.68 electrons, and dxy + dx²−y² − (dxz + dyz)/2 − dz² is −0.01, with z along the axis of Vzz. These counts move charge from anions to cations, so they compare only between sites with like neighbours, and to about 0.03 electron. A positive imbalance makes Vzz more positive, but uneven p orbitals, which aren't counted, often outweigh it.", "The isomer shift is against Ir metal, from the density at the nucleus by a straight line that is fitted to the measured shifts of 7 sites. So few sites make the known error itself unsure, and five of them are complex ions, which we calculated in salts of our own choice.", "The remaining notes are on the crystal's structure and ground state.", "The magnetic order is undecided, since the lowest states are too close to rank with confidence.", "The gap depends on the order: in r²SCAN+U and on the same k-points, another state, with opposed spins and no net moment, has a gap of 0.28 eV.", "The Ni and Ir ions lie on a symmetry axis and, by a rough count from the net moment, may have their d level partly filled, and no run started from a Jahn–Teller distortion that alternates from ion to ion. So r²SCAN+U could have missed a gap that needs such a distortion, or an order of the orbitals or charges.", "The electrons with a U may settle in several states, and this is the lowest that a search found in this cell.", "The crystal comes out as a metal with its U, which suits insulators: a U favours moments, and an order of charges or orbitals that would open a gap can be missed."]}, "run_times": {"this_property": ["r²SCAN single point with electric field gradients (18 atoms, 1,296 k-points, spin-polarised): 61 s on 16 vCPUs (Intel Xeon).", "r²SCAN single point with electric field gradients on a coarser k-mesh as a check (18 atoms, 600 k-points, spin-polarised): 3.9 min on 4 vCPUs (Intel Xeon).", "r²SCAN single point (18 atoms, 48 k-points, spin-polarised): 24 s on 4 vCPUs (AMD EPYC).", "r²SCAN single point, 2 runs (18 atoms, 600 k-points, spin-polarised): 25 to 43 s each on 16 vCPUs (AMD EPYC).", "Together these used 51 vCPU-minutes."]}}